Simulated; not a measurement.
{"formula": "CuInGeS4", "space_group": "I-4", "property": "refractive index and optical absorption", "method": {"name": "r²SCAN by independent particles, moved to HSE06's gap, without excitons, local fields, phonons or spin–orbit coupling", "program": "dft", "known_error": "In our tests on 54 crystals with direct gaps over 1.2 eV, it missed the refractive index measured below the gap by 3% on average, while Abbe numbers were about a quarter too high, and absorption near the edge was often only half the measured."}, "notes": ["The onsets share the error of HSE06's gap. In our tests on 80 compounds of Cu or Ag, HSE06 missed the measured gap by 0.35 eV on average, and was usually too narrow.", "The remaining notes are on the crystal's structure and ground state.", "r²SCAN puts Cu's and Ag's filled d levels too high, so such a compound's gap is typically 0.6 to 1.1 eV too narrow, and can close."], "structure": {"cell": {"a": 5.573, "c": 10.092}, "sites": [["Cu", "2a", 0, 0, 0], ["In", "2b", 0, 0, 0.5], ["Ge", "2c", 0, 0.5, 0.25], ["S", "8g", 0.2264, 0.2444, 0.1342]], "relaxed_in": "r²SCAN", "starting_structure": "a calculated one from the Materials Project"}, "values": {"refractive_index_at_long_wavelengths": 2.5, "electronic_permittivity": 6.24, "refractive_index_at_589_nm": 2.72, "refractive_index_at_589_nm_by_polarisation": {"across c": 2.73, "along c": 2.68}, "birefringence_at_long_wavelengths": 0.041, "birefringence_at_589_nm": 0.054, "abbe_number": null, "onset_of_direct_absorption_at_1_per_μm_eV": 2.44, "onset_above_band_gap_eV": 0.03, "onset_of_direct_absorption_at_10_per_μm_eV": 3.19, "direct_absorption_at_589_nm_per_μm": 0, "efficiency_of_an_ideal_solar_cell_0.5_μm_thick_by_direct_absorption_percent": 13.3}, "ground_state": {"method": "r²SCAN", "program": "dft", "energy_above_hull_meV_per_atom": 0, "magnetic_order": "none"}, "notes_on_the_results": {"notes": ["Every transition is moved up by 0.84 eV, which makes the least direct gap 2.41 eV, as in HSE06. That is also its band gap.", "The transition across r²SCAN's least direct gap, at Γ, is allowed: its Kane energy 2|p|²/m is 3.35 eV, as a mean over polarisations (5.0 across c and 0.00 along c). That is summed over the 2 transitions within about 0.03 eV of the lowest.", "Some polarisation reaches 1 per μm at 2.42 eV, and at 2.57 eV all of them do, a spread of 0.15 eV. By axis, it is first reached at 2.42 eV across c and 2.57 eV along c.", "Up to 9 eV, the mean ε₂, smoothed, has peaks of 6.6 at 3.6 eV and 8.4 at 6.6 eV.", "The mean index rises by 0.2660 from 656 to 486 nm, for an Abbe number of 6.5, which doesn't count, since the crystal absorbs at or near those wavelengths.", "Sunlight (AM1.5G) offers 7.4 mA/cm² above the band gap of 2.41 eV, of which a film 500 nm thick on a mirror, with no reflection at its front, absorbs 6.8. With only the radiative loss of a perfect absorber with that gap, a film's efficiency would be 13.3%."]}, "run_times": {"this_property": ["HSE06 single point (7 atoms, 4×4×4 k-mesh): 14 s on 16 vCPUs (AMD EPYC).", "r²SCAN single point with independent-particle optics, 2 runs (7 atoms, 5×5×5 k-mesh): 14 s (1 k-point for the optics, 13 empty bands) and 72 s (30 empty bands) on 4 vCPUs (AMD EPYC).", "Together these used 9.5 vCPU-minutes."]}}